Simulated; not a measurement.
{"formula": "Mg4RuIrSi2", "space_group": "P-6m2", "property": "relaxed structure and formation energy", "method": {"name": "r²SCAN", "program": "dft", "known_error": "On alloys and other crystals with few anions or none in our tests, it missed measured formation enthalpies by 0.05 eV per atom and volumes by 1.5% on average. Its competing phases and elements may have used any of our builds. Put on one zero, their energies agreed within 0.13 meV per atom in nine of ten, but about one magnetic run in fifty ended in another state."}, "notes": ["A learned potential took the relaxation's first steps, and DFT finished it. No distortion of lower symmetry was looked for, except any that an order of spins or orbitals brings, so the crystal may be unstable against one.", "The values with spin–orbit coupling rest on a further run, with no atom moved. All the others leave it out.", "The hull is built from a list of measured and predicted phases of these elements, in the same method. Most of those were relaxed by a learned potential and then loosely by DFT, which in a few left the potential's cell as it was.", "In our tests the cohesive energies of 22 transition metals missed by 0.4 eV per atom on average, and a compound carries its elements' errors in proportion.", "The states at the Fermi level are averaged over about 0.1 eV.", "A label such as Mg1 counts that element's sites, in the structure's order.", "Our list of phases has no other structure of this formula, so none was compared."], "values": {"formation_energy_eV_per_atom": -0.491, "energy_above_hull_meV_per_atom": 24, "cohesive_energy_eV_per_atom": 4.19, "band_gap_eV": 0.0, "states_at_fermi_level_per_eV_per_atom": 0.43, "unenhanced_sommerfeld_coefficient_mJ_per_K2_per_mol_of_atoms": 1.01, "density_g_per_cm3": 5.53, "volume_Å3_per_atom": 16.77, "magnetic_order": "none", "formation_energy_with_spin_orbit_eV_per_atom": -0.486, "band_gap_with_spin_orbit_eV": 0.0, "states_at_fermi_level_with_spin_orbit_per_eV_per_atom": 0.44, "dimensions_of_bonding": 3, "is_polar": false, "nearest_neighbours_Å": {"Ir–Si": 2.39, "Ru–Si": 2.39, "Mg–Ir": 2.82, "Mg–Ru": 2.82}, "neighbours": {"Mg1": "3 Ir at 2.82 Å, 3 Si at 2.82 Å, 4 Mg (3 at 2.83 and 1 at 2.99 Å) and 1 Ru at 3.01 Å", "Mg2": "3 Ru at 2.82 Å, 3 Si at 2.82 Å, 4 Mg (3 at 2.83 and 1 at 3.00 Å) and 1 Ir at 3.01 Å", "Ru": "3 Si at 2.39 Å and 8 Mg (6 at 2.82 and 2 at 3.01 Å)", "Ir": "3 Si at 2.39 Å and 8 Mg (6 at 2.82 and 2 at 3.01 Å)", "Si1": "3 Ru at 2.39 Å and 6 Mg at 2.82 Å", "Si2": "3 Ir at 2.39 Å and 6 Mg at 2.82 Å"}, "lowest_mixture_of_other_formulas": [{"formula": "Mg2IrSi", "space_group": "P6_3/mmc", "share_of_atoms": 0.5, "formation_energy_eV_per_atom": -0.642, "structure_is_from": "OQMD"}, {"formula": "MgRuSi", "space_group": "Pnma", "share_of_atoms": 0.375, "formation_energy_eV_per_atom": -0.518, "structure_is_from": "OQMD"}, {"formula": "Mg", "share_of_atoms": 0.125}], "energy_above_that_mixture_meV_per_atom": 24}, "structure": {"cell": {"a": 4.144, "c": 9.018}, "sites": [["Mg", "2g", 0, 0, 0.3343], ["Mg", "2h", "1/3", "2/3", 0.1665], ["Ru", "1a", 0, 0, 0], ["Ir", "1d", "1/3", "2/3", 0.5], ["Si", "1e", "2/3", "1/3", 0], ["Si", "1f", "2/3", "1/3", 0.5]], "relaxed_in": "r²SCAN", "before_relaxation": {"source": "a calculated one from the Open Quantum Materials Database", "space_group": "P-6m2", "cell": {"a": 4.178, "c": 8.999}, "sites": [["Mg", "2g", 0, 0, 0.3323], ["Mg", "2h", "1/3", "2/3", 0.1675], ["Ru", "1a", 0, 0, 0], ["Ir", "1d", "1/3", "2/3", 0.5], ["Si", "1e", "2/3", "1/3", 0], ["Si", "1f", "2/3", "1/3", 0.5]]}}, "notes_on_the_results": {"notes": ["The formation energy is relative to hcp Mg, hcp Ru, fcc Ir and diamond Si.", "No lower state came from starting with parallel or opposed spins."]}, "run_times": {"relaxation_and_ground_state": ["The learned potential PET-MAD, first guess at the structure, which DFT may not use (8 atoms): 18 s on 4 vCPUs (AMD EPYC).", "r²SCAN single point, 7 runs: from 8 s (8 atoms, 400 k-points, light settings) to 31 s (16 atoms, 162 k-points, spin-polarised, light settings) on 4 vCPUs (AMD EPYC), summing to 1.7 min.", "r²SCAN single point, 2 runs (16 atoms, 200 k-points, spin-polarised, light settings): 11 to 20 s each on 16 vCPUs (AMD EPYC).", "r²SCAN relaxation (8 atoms, 405 k-points, 5 steps): 19 s on 4 vCPUs (AMD EPYC).", "r²SCAN relaxation (8 atoms, 864 k-points, 4 steps): 11 s on 16 vCPUs (AMD EPYC).", "r²SCAN single point with band energies (8 atoms, 500 k-points, bands at 158 k-points): 21 s on 4 vCPUs (AMD EPYC).", "r²SCAN single point with density of states (8 atoms, 196 k-points, 1,568-point k-mesh for the density of states): 18 s on 4 vCPUs (AMD EPYC).", "r²SCAN+SOC single point with density of states (8 atoms, 196 k-points, 1,568-point k-mesh for the density of states): 18 s on 16 vCPUs (AMD EPYC).", "Together these used 28 vCPU-minutes."]}}